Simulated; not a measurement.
{"formula": "BaAg2S2", "space_group": "I4_1/amd", "property": "large polarons", "method": {"name": "r²SCAN+rVV10, by Fröhlich's model and Feynman's solution of it, from the band masses, the Born charges and the vibrations at Γ, with the response to a field in r²SCAN", "program": "dft", "known_error": "In our tests on six simple semiconductors and halides, the electrons' coupling lay within 20% of the value that follows from measurements in five (listed by Devreese, arXiv:cond-mat/0004497) and was half of it in CuCl (whose measured phonon we took from memory), and holes, edges of d or f bands and compounds of Pb, Bi or Po weren't tested."}, "notes": ["Masses are in electron masses, at the polar phonons' energy from each band edge, and α is the Fröhlich coupling. The model leaves out short-range forces, which can trap a carrier whatever its α.", "Here k is in the reciprocal vectors of the cell that is given.", "The remaining notes are on the crystal's structure and ground state.", "r²SCAN+rVV10 puts Cu's and Ag's filled d levels too high, so such a compound's gap is typically 0.6 to 1.1 eV too narrow, and can close."], "caution": "Some of these results are doubtful; see the notes after them.", "values": {"electron_frohlich_coupling": null, "electron_polaron_binding_meV": null, "electron_polaron_mass_m_e": null, "hole_frohlich_coupling": null, "hole_polaron_binding_meV": null, "hole_polaron_mass_m_e": null, "mean_longitudinal_polar_phonon_meV": null}, "structure": {"origin_choice": 2, "cell": {"a": 6.336, "c": 13.011}, "sites": [["Ag", "8c", 0, 0, 0], ["Ba", "4b", 0, 0.25, 0.375], ["S", "8e", 0, 0.25, 0.1359]], "relaxed_in": "r²SCAN+rVV10", "starting_structure": "a guess, made by putting other elements into another crystal's structure, and relaxing or resizing it with learned potentials"}, "ground_state": {"method": "r²SCAN+rVV10", "program": "dft", "energy_above_hull_meV_per_atom": 15, "magnetic_order": "none"}, "notes_on_the_results": {"notes": ["A polar vibration is so soft that the coupling depends on small errors in the forces. The lowest polar one lies at 17 cm⁻¹, and its kinetic energy is 87% Ag. Adding (2.5 meV)² to the square of each vibration's energy changes the coupling by more than our limit of 8%.", "ε∞ is 5.51 and ε₀ is 12.2, and 1/ε∞ − 1/ε₀, as a mean over directions, is 0.0987. The longitudinal polar modes that screen most lie between 6 and 42 meV. One mean stands for them only roughly. Of all this, only ε∞ counts as a value.", "Electrons, at the zone-boundary point k = (0, 0, 1): the conductivity mass is 0.58, and α uses ⟨√m⟩² = 0.62, over 2 bands. Summed over the polar modes, α is 2.59, and with a mean phonon of 15 meV the length √(ħ/2mω) is 20.2 Å. The polaron is bound by 40.6 meV, and its mass is 0.99. The bands' mixing, which is left out, would make the polaron heavier. By direction and band, the masses run from about 0.33 to 1.0 or more, so one mass stands for them only roughly. None of these numbers for the electrons counts as a value, since they rest on that soft vibration.", "Holes, at Γ: the conductivity mass is 0.66, and α uses ⟨√m⟩² = 0.73, over 2 bands. Summed over the polar modes, α is 2.66, and with a mean phonon of 16 meV the length √(ħ/2mω) is 18.2 Å. The polaron is bound by 43.5 meV, and its mass is 1.3. With the band's anisotropy, the coupling is taken to add to the polaron's mass as α = 3.18 would in a round band. The bands' mixing, which is left out, would make the polaron heavier. By direction and band, the masses run from about 0.26 to 2.2 or more, so one mass stands for them only roughly. Another valley at the zone-boundary point k = (0, 0, 1), 0.07 eV further from the gap, is left out. None of these numbers for the holes counts as a value, since they rest on that soft vibration.", "The lowest vibration at Γ, at 17 cm⁻¹, is too near zero to tell whether the crystal would distort.", "The remaining notes are on the crystal's structure and ground state.", "The crystal lies 15 meV per atom above another structure of this formula, one from our own calculations in space group R-3."]}, "run_times": {"this_property": ["r²SCAN+rVV10 finite-difference Γ-point phonons with their ground state (10 atoms, 75 k-points): 29 s on 16 vCPUs (Intel Xeon).", "r²SCAN DFPT permittivity and Born charges with their ground state (10 atoms, 75 k-points, further k-points of its own for the field's response): 12 s on 16 vCPUs (AMD EPYC).", "r²SCAN+rVV10 single point with band energies, 4 runs (10 atoms, 32 k-points): from 6 s (bands at 3 k-points) to 17 s (bands at 49 k-points) on 4 vCPUs (AMD EPYC), summing to 46 s.", "Together these used 14 vCPU-minutes."]}}